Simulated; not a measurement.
{"film": "amorphous Ge₂As₃Se₅", "guest": "Be", "method": "Plane-wave PAW DFT in our DFT code, at Γ, in fixed periodic cells with one added atom of the guest. Many starts were proposed by a learned potential, and r²SCAN found every structure here, with a cutoff of 330 eV, coarse grids and a held total spin. Energies are single points at those structures, with a free spin and the program's search for lower electronic states, in r²SCAN, r²SCAN+rVV10 and PBEsol at 570 eV, and in HSE06 and DD-PBE0 at 510 eV. (The cutoffs are smooth, and the program's warnings quote their upper ends, 10% higher.) Another method may prefer another site, spin or path than r²SCAN's. DD-PBE0 is PBE0 with 1/ε∞ of exact exchange, here 0.14. A full shell with a wide gap was tested for a magnetic state only in r²SCAN. There is no spin–orbit coupling, and no thermal or zero-point term. A cell's highest filled and lowest empty Kohn–Sham levels are given where they lie at the guest, shifted for its images, which can put them outside the gap.", "cells": "The film is modelled by 6 periodic cells, with no surface, which were chosen from 10 for a low energy and a wide gap. First a learned NEP potential quenched them from the melt at a median rate of about 0.5 K/ps under 0.3 GPa, and the learned PET-MAD-S 1.6 annealed those. r²SCAN, in an earlier build of our DFT code, then aged each by keeping whichever of over 100 local disturbances lowered it, and r²SCAN+rVV10 relaxed it to zero stress. This record uses 2 of them.", "check_against_measurements": "We found no measured energy of solution or charge level to check these against. In As₂Se₃, cells with Cu, Ag or Au are stablest at −1 at mid-gap, while tracers of all three drift as about +1 in the real glass. In HSE06, +1 lies under 0.1 eV higher (4% of the gap or less). The guest's Bader charge is nearly the same at both, so the glass holds the two further electrons. Ten ions' bonds in silica, two silicate glasses and As₂Se₃ were a mean of 3.7% from those in X-ray absorption, and mostly too long, which missed our mark of 3%. The measured ions have compensating charges nearby, which these lack, and six are in a glass of another composition.", "known_errors": "Cells scatter by a median 0.14 eV, and in 10 trials another seed's first search moved the stablest energy by a mean of 0.15 eV (each about 6% of a typical one), and at worst by 0.65 eV. In cells four times as large, 9 energies at charge +1 moved by a mean of 0.02 eV (about 1%), 16 at +2 by 0.10 eV (2%), and 10 at higher charges by 0.25 eV (5%), and at worst by 0.53 eV. About a tenth of charged sites have a potential that is centred away from the guest, and can be further off. VASP's r²SCAN, at the same structures, differed from 21 energies of solution by a mean of 0.04 eV (1.5%). A search twice as hard found a site over 0.1 eV lower for 16 of 81 charges, and ended that much higher for 3. Real films have rarer and deeper sites, and other defects, than a few small cells do, and their density may differ.", "film_alone": {"atoms_in_a_cell": {"As": 30, "Ge": 20, "Se": 50}, "density_g_per_cm3": 4.48, "r²SCAN_permittivity_at_Γ_as_a_median_of_three_cells": {"static": 9.21, "optical": 6.99}, "gap_at_Γ_eV": {"r²SCAN": 1.32, "r²SCAN+rVV10": 1.31, "PBEsol": 1.06, "HSE06": 1.78, "DD-PBE0": 1.85}, "flaws_summed_over_these_cells": {"As with 4 bonds": 1, "Ge with 3 bonds": 2, "Ge with 2 bonds": 2, "Se with 3 bonds": 3, "Se with 1 bonds": 2}}, "definitions": "An energy of solution is that of moving one atom from its own crystal (hcp Be, relaxed in each semilocal method on a dense mesh), or from the vacuum, to the lowest site found in a cell. Any electrons go to or from the middle of that method's gap. A real contact sets another Fermi level, and each eV higher adds the charge × 1 eV, so a negative energy needn't mean that the metal dissolves. A charge is the whole cell's, and needn't be the guest's oxidation state. Its images are corrected by Kumagai and Oba's scheme. Charges from 0 to +2 were tried. A learned potential relaxed over 100 starts in a cell, in its voids and its bonds, and at each charge r²SCAN relaxed the lowest few and some others. The guest replaces no atom, so a slow reaction with the film could end lower. A charge has values only if r²SCAN leaves no loose electron, hole or spin in the film in at least half of the cells, though the film's own bonds may take up or give a pair of electrons. A level under 0 or over the gap lies in a band. Two of the film's atoms count as bonded up to 0.33 Å over their covalent radii's sum, unless both are Si, Ge, B or P and they share two or more N, O or C neighbours. A bond is listed as broken or made only if their distance also changes by over 0.5 Å, and a metal's contacts with metals, Si or Ge aren't listed.", "stablest_charge_at_mid-gap": {"r²SCAN": "0", "r²SCAN+rVV10": "0", "PBEsol": "0", "HSE06": "0", "DD-PBE0": "0"}, "its_mean_energy_of_solution_eV": {"from_its_crystal": {"r²SCAN": -0.9, "r²SCAN+rVV10": -0.93, "PBEsol": -0.84}, "from_the_free_atom": {"r²SCAN": -4.7, "r²SCAN+rVV10": -4.81, "PBEsol": -4.82, "HSE06": -4.65, "DD-PBE0": -4.57}}, "mean_charge_levels_over_the_valence_edge_eV": {"r²SCAN": {"+2/0": 0.17}, "r²SCAN+rVV10": {"+2/0": 0.16}, "PBEsol": {"+2/0": 0.11}, "HSE06": {"+2/0": 0.42}, "DD-PBE0": {"+2/0": 0.46}}, "methods_agree_on": {"the_stablest_charge": true, "the_sign_from_its_crystal": true, "the_sign_from_the_free_atom": true}, "by_charge": {"0": {"mean_from_its_crystal_eV": {"r²SCAN": -0.9, "r²SCAN+rVV10": -0.93, "PBEsol": -0.84}, "mean_from_the_free_atom_eV": {"r²SCAN": -4.7, "r²SCAN+rVV10": -4.81, "PBEsol": -4.82, "HSE06": -4.65, "DD-PBE0": -4.57}, "r²SCAN_lowest_sites": {"cell 1": {"from_its_crystal_eV": -0.89, "film's_bonds_changed": {"broken": {"As–Se": 2}, "made": {"As–Se": 1}}, "neighbours_Å": "Se 2.08, Se 2.08, Se 2.23", "guest's_Bader_charge_e": 1.63, "cell's_moment_μB": 0, "atoms_within_3.6_Å_of_the_guest_xyz": "Se -1.76 0.60 0.93; Se 1.59 -1.07 0.82; Se -0.36 0.13 -2.20; As -2.66 0.17 -1.25; Ge 0.34 -1.47 2.76; Se -2.36 -2.26 -1.25; As 2.90 2.07 -0.14"}, "cell 2": {"from_its_crystal_eV": -0.91, "film's_bonds_changed": {"broken": {"As–As": 1, "As–Se": 1, "Ge–Se": 1}, "made": {"As–Se": 2, "Ge–Se": 1}}, "neighbours_Å": "Se 2.18, Ge 2.27, As 2.27, Se 2.27", "guest's_Bader_charge_e": 1.57, "cell's_moment_μB": 0, "atoms_within_3.6_Å_of_the_guest_xyz": "Se -0.10 2.11 -0.53; Ge -2.20 -0.36 0.39; As 1.05 -1.07 -1.71; Se 0.86 -0.19 2.09; Ge 1.89 -2.28 1.46; As 2.81 1.28 1.48; Se 3.04 -1.66 -0.48; Ge 0.22 -3.31 -1.26; Ge -0.99 2.15 -2.71"}}}, "+1": {"mean_from_its_crystal_eV": {"r²SCAN": -0.09, "r²SCAN+rVV10": -0.13, "PBEsol": -0.15}, "mean_from_the_free_atom_eV": {"r²SCAN": -3.88, "r²SCAN+rVV10": -4.02, "PBEsol": -4.13, "HSE06": -3.81, "DD-PBE0": -3.74}, "r²SCAN_lowest_sites": {"cell 1": {"from_its_crystal_eV": -0.13, "charge_correction_in_that_eV": 0.14, "film's_bonds_changed": {"broken": {"As–Se": 1}}, "neighbours_Å": "Se 2.19, Se 2.20, Se 2.30, As 2.46", "guest's_Bader_charge_e": 1.6, "cell's_moment_μB": 1.0, "guest's_Hirshfeld_moment_μB": 0.06, "lowest_empty_level": {"over_the_film's_valence_edge_eV": 0.41, "share_on_the_guest": 0.08}, "atoms_within_3.6_Å_of_the_guest_xyz": "Se 1.45 -1.60 -0.42; Se -0.17 2.09 -0.65; Se -0.30 -0.22 2.27; As -1.74 -0.74 -1.58; Ge 0.44 -2.42 1.52; As 2.00 2.64 -0.03; As 2.13 0.20 2.73"}, "cell 2": {"from_its_crystal_eV": -0.05, "charge_correction_in_that_eV": 0.1, "film's_bonds_changed": {"broken": {"As–As": 1, "Ge–Se": 1}, "made": {"As–Se": 1, "Ge–Se": 1}}, "neighbours_Å": "Se 2.17, Se 2.26, As 2.27, Ge 2.28", "guest's_Bader_charge_e": 1.58, "cell's_moment_μB": 1.0, "atoms_within_3.6_Å_of_the_guest_xyz": "Se -0.19 2.09 -0.54; Se 0.87 -0.19 2.08; As 0.97 -1.13 -1.72; Ge -2.21 -0.15 0.53; Ge 1.88 -2.29 1.45; As 2.79 1.29 1.53; Se 3.00 -1.69 -0.52; Ge 0.16 -3.36 -1.20; Ge -1.10 2.06 -2.73"}}}, "+2": {"mean_from_its_crystal_eV": {"r²SCAN": 0.09, "r²SCAN+rVV10": 0.05, "PBEsol": -0.01}, "mean_from_the_free_atom_eV": {"r²SCAN": -3.71, "r²SCAN+rVV10": -3.83, "PBEsol": -3.99, "HSE06": -3.71, "DD-PBE0": -3.64}, "r²SCAN_lowest_sites": {"cell 1": {"from_its_crystal_eV": 0.01, "charge_correction_in_that_eV": 0.47, "film's_bonds_changed": {"broken": {"Ge–Se": 3}, "made": {"Ge–Se": 2}}, "neighbours_Å": "Se 2.11, Se 2.11, Se 2.19", "guest's_Bader_charge_e": 1.63, "cell's_moment_μB": 0, "atoms_within_3.6_Å_of_the_guest_xyz": "Se -0.72 1.81 -0.79; Se 1.95 -0.75 0.32; Se -1.68 -0.88 1.09; As -0.22 -0.82 3.06; Ge 1.44 -2.95 0.96; Ge 1.16 3.01 -1.40"}, "cell 2": {"from_its_crystal_eV": 0.16, "charge_correction_in_that_eV": 0.48, "film's_bonds_changed": {"broken": {"As–As": 1, "Ge–Se": 1}, "made": {"As–Se": 1}}, "neighbours_Å": "Se 2.16, Se 2.25, As 2.28, Ge 2.31", "guest's_Bader_charge_e": 1.58, "cell's_moment_μB": 0, "atoms_within_3.6_Å_of_the_guest_xyz": "Se -0.32 2.09 -0.44; Se 0.85 -0.21 2.08; As 0.94 -1.14 -1.74; Ge -2.22 -0.17 0.63; Ge 1.85 -2.30 1.43; Se 2.98 -1.72 -0.54; Ge 0.07 -3.34 -1.18; Ge -1.20 2.06 -2.64; As 2.83 1.26 1.76"}}}}, "doubts": ["Some of these results are doubtful; see the notes after them."], "notes_on_the_results": {"doubts": ["No lower charge than the stablest was tried.", "At charge 0 in cell 1, the guest binds to or undoes a flaw of the cell's own (As with 4 bonds, Se with 1 bonds), which may hold some of the charge, and may be rarer in a real film.", "At charge 0 in cell 2, the guest binds to or undoes a flaw of the cell's own (Ge with 3 bonds, Se with 1 bonds, Se with 3 bonds), which may hold some of the charge, and may be rarer in a real film.", "At charge +1 in cell 1, the guest binds to or undoes a flaw of the cell's own (Ge with 2 bonds, Se with 1 bonds), which may hold some of the charge, and may be rarer in a real film.", "At charge +1 in cell 2, in PBEsol, a hole lies in the film, or in a new bond between its anions.", "At charge +1 in cell 2, in r²SCAN, r²SCAN+rVV10, HSE06 and DD-PBE0, much of the spin lies in the film, away from the guest.", "At charge +1 in cell 2, the guest binds to or undoes a flaw of the cell's own (Ge with 3 bonds, Se with 1 bonds, Se with 3 bonds), which may hold some of the charge, and may be rarer in a real film.", "At charge +1 in cell 2, the film ends 0.20 eV lower in r²SCAN once the guest is taken out again, and that gain isn't counted.", "At charge +2 in cell 1, the guest binds to or undoes a flaw of the cell's own (Se with 1 bonds, Se with 3 bonds), which may hold some of the charge, and may be rarer in a real film.", "At charge +2 in cell 2, the guest binds to or undoes a flaw of the cell's own (Ge with 3 bonds, Se with 1 bonds, Se with 3 bonds), which may hold some of the charge, and may be rarer in a real film."]}, "run_times": ["the guest's starting places, by geometry alone, 2 runs: 10 s each on 4 vCPUs (AMD EPYC 9755).", "relaxations with a learned potential, and not DFT, 12 runs (101 atoms): 2 to 11 s each on one shared H100.", "relaxations at each charge, in r²SCAN at the searches' cutoff, in our DFT code, 2 runs (101 atoms): 96 to 121 s each on one H100.", "single points in r²SCAN, then r²SCAN+rVV10, then PBEsol, with the search for lower states, in our DFT code, 8 runs (100 to 101 atoms): 223 to 940 s each on 8 vCPUs (AMD EPYC, AMD EPYC 9755, Intel Xeon).", "single points in HSE06, then DD-PBE0, with the search for lower states, in our DFT code, 2 runs (100 atoms): 1,172 to 3,849 s each on 16 vCPUs (AMD EPYC, Intel Xeon).", "relaxations at each charge, in r²SCAN at the searches' cutoff, in our DFT code (101 atoms): 481 s on 4 vCPUs (AMD EPYC 9755).", "single points in HSE06, then DD-PBE0, with the search for lower states, in our DFT code, 6 runs (101 atoms): 36 to 60 s each on one H100.", "relaxations of the film with the guest taken out, in r²SCAN at the searches' cutoff, in our DFT code, 2 runs (100 atoms): 807 to 1,675 s each on 4 vCPUs (AMD EPYC 9755).", "single points in r²SCAN, with the search for lower states, in our DFT code, 2 runs (100 atoms): 412 to 777 s each on 8 vCPUs (AMD EPYC 9755).", "the free atom in r²SCAN, in our DFT code (1 atoms): 161 s on 8 vCPUs (AMD EPYC).", "the free atom in r²SCAN+rVV10, in our DFT code (1 atoms): 165 s on 8 vCPUs (AMD EPYC).", "the free atom in PBEsol, in our DFT code (1 atoms): 28 s on 8 vCPUs (AMD EPYC).", "the free atom in HSE06, in our DFT code (1 atoms): 61 s on 8 vCPUs (AMD EPYC).", "the free atom in DD-PBE0, in our DFT code (1 atoms): 31 s on 8 vCPUs (AMD EPYC 9755).", "the guest's own crystal, relaxed in r²SCAN, in our DFT code (2 atoms): 19 s on 8 vCPUs (AMD EPYC).", "the guest's own crystal, relaxed in r²SCAN+rVV10, in our DFT code (2 atoms): 23 s on 8 vCPUs (AMD EPYC).", "the guest's own crystal, relaxed in PBEsol, in our DFT code (2 atoms): 16 s on 8 vCPUs (AMD EPYC)."]}